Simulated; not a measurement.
{"formula": "MoNi7", "space_group": "P-6m2", "property": "relaxed structure and formation energy", "method": {"name": "r²SCAN", "program": "dft", "known_error": "On magnetic metals in our tests, it missed measured formation enthalpies by 0.08 eV per atom and volumes by 2% on average. Its competing phases and elements may have used any of our builds. Put on one zero, their energies agreed within 0.13 meV per atom in nine of ten, but about one magnetic run in fifty ended in another state."}, "notes": ["A learned potential took the relaxation's first steps, and DFT finished it. No distortion of lower symmetry was looked for, except any that an order of spins or orbitals brings, so the crystal may be unstable against one.", "The hull is built from a list of measured and predicted phases of these elements, in the same method. Most of those were relaxed by a learned potential and then loosely by DFT, which in a few left the potential's cell as it was.", "In our tests the cohesive energies of 22 transition metals missed by 0.4 eV per atom on average, and a compound carries its elements' errors in proportion.", "The states at the Fermi level are averaged over about 0.1 eV.", "A label such as Ni1 counts that element's sites, in the structure's order.", "The formation energy is relative to bcc Mo and ferromagnetic fcc Ni.", "Our list of phases has no other structure of this formula, so none was compared.", "r²SCAN can give a metal moments that are too large, or that the real one lacks, and can choose the wrong order."], "structure": {"cell": {"a": 5.003, "c": 4.069}, "sites": [["Mo", "1a", 0, 0, 0], ["Ni", "1d", "1/3", "2/3", 0.5], ["Ni", "3j", 0.4992, 0.5008, 0], ["Ni", "3k", 0.8306, 0.1694, 0.5]], "relaxed_in": "r²SCAN", "before_relaxation": {"source": "a calculated one from the Alexandria database", "space_group": "P-6m2", "cell": {"a": 5.066, "c": 4.109}, "sites": [["Mo", "1a", 0, 0, 0], ["Ni", "1d", "1/3", "2/3", 0.5], ["Ni", "3j", 0.499, 0.501, 0], ["Ni", "3k", 0.8309, 0.1691, 0.5]]}}, "values": {"formation_energy_eV_per_atom": 0.059, "energy_above_hull_meV_per_atom": 86, "cohesive_energy_eV_per_atom": 4.72, "band_gap_eV": 0.0, "states_at_fermi_level_per_eV_per_atom": 0.93, "unenhanced_sommerfeld_coefficient_mJ_per_K2_per_mol_of_atoms": 2.19, "density_g_per_cm3": 9.54, "volume_Å3_per_atom": 11.02, "magnetic_order": "antiferromagnetic", "kind_of_order_is_decided_in_this_method": true, "net_moment_μB_per_formula_unit": 0.0, "dimensions_of_bonding": 3, "is_polar": false, "nearest_neighbours_Å": {"Ni–Ni": 2.46, "Mo–Ni": 2.5}, "neighbours": {"Mo": "12 Ni (6 at 2.50 and 6 at 2.51 Å) [anticuboctahedron]", "Ni1": "12 Ni (6 at 2.49 and 6 at 2.50 Å) [anticuboctahedron]", "Ni2": "10 Ni (8 at 2.49 and 2 at 2.51 Å) and 2 Mo at 2.50 Å [anticuboctahedron]", "Ni3": "10 Ni at 2.46 to 2.54 Å and 2 Mo at 2.51 Å [anticuboctahedron]"}, "lowest_mixture_of_other_formulas": [{"formula": "MoNi3", "space_group": "Pmmn", "share_of_atoms": 0.5, "formation_energy_eV_per_atom": -0.054, "structure_is_from": "the Materials Project"}, {"formula": "Ni", "share_of_atoms": 0.5}], "energy_above_that_mixture_meV_per_atom": 86}, "notes_on_the_results": {"notes": ["The relaxed crystal is itself among the listed phases, one from Alexandria."]}, "run_times": {"relaxation_and_ground_state": ["The learned potential PET-OMat, first guess at the structure, which DFT may not use (8 atoms): 8 s on 4 vCPUs (AMD EPYC).", "r²SCAN single point, 8 runs: from 19 s (8 atoms, 441 k-points, light settings) to 77 s (16 atoms, 245 k-points, spin-polarised, light settings) on 4 vCPUs (Intel Xeon), summing to 5.0 min.", "r²SCAN single point, 4 runs (16 atoms, spin-polarised): from 16 s (216 k-points, light settings) to 67 s (600 k-points) on 16 vCPUs (Intel Xeon), summing to 2.8 min.", "r²SCAN relaxation, 2 runs (spin-polarised): 18 s (8 atoms, 576 k-points, 5 steps) and 2.5 min (16 atoms, 600 k-points, 4 steps) on 16 vCPUs (Intel Xeon).", "r²SCAN single point with band energies (16 atoms, 600 k-points, bands at 236 k-points, spin-polarised): 2.1 min on 16 vCPUs (Intel Xeon).", "Together these used 2.4 vCPU-hours."]}}